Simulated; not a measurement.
{"formula": "K2CrPu3O12", "space_group": "C2/m", "property": "refractive index and optical absorption", "method": {"name": "r²SCAN by independent particles, moved to HSE06's gap, without excitons, local fields, phonons or spin–orbit coupling", "program": "dft", "known_error": "We have no test on magnets, and in our tests on 54 other crystals with direct gaps over 1.2 eV, it missed the refractive index measured below the gap by 3% on average."}, "notes": ["Spin–orbit coupling, which is left out, splits a partly filled f shell, and may change the gap and this spectrum markedly.", "HSE06 can hold up moments and open a false gap in a compound that is really a metal, as many with one d electron or a mixed valence are.", "The onsets share the error of HSE06's gap. We have no test on such magnets, and in our tests on four magnetic dioxides of actinides HSE06 missed the measured gap by 0.3 eV on average.", "The remaining notes are on the crystal's structure and ground state.", "A partly filled 5f shell has several states in r²SCAN, and a calculation can end in one that is up to 0.1 eV per atom above the lowest, with another gap and another ranking of the magnetic orders. An order of the 5f electrons can distort a crystal far more here than it really does: in our tests it strained a cubic one by 3.5%.", "r²SCAN puts the filled 5f levels of plutonium too high and the empty ones too low, so the real gap may be much wider than r²SCAN's, as it was by 1.5 to 2 eV in our tests of three dioxides.", "r²SCAN can choose the wrong magnetic order, or give one to a crystal that really has none."], "caution": "Some of these results are doubtful; see the notes after them.", "structure": {"cell": {"a": 12.27, "b": 7.757, "c": 7.378, "beta": 120.83}, "sites": [["K", "4i", 0.3232, 0, 0.5168], ["Cr", "2a", 0, 0, 0], ["Pu", "2c", 0, 0, 0.5], ["Pu", "4e", 0.25, 0.25, 0], ["O", "4i", 0.0554, 0, 0.2933], ["O", "4i", 0.325, 0, 0.0782], ["O", "8j", 0.1251, 0.1792, 0.0639], ["O", "8j", 0.1319, 0.1832, 0.6626]], "relaxed_in": "r²SCAN", "starting_structure": "a calculated one from the Alexandria database"}, "values": {"refractive_index_at_long_wavelengths": 2.35, "electronic_permittivity": 5.53, "refractive_index_at_589_nm": 2.95, "refractive_index_at_589_nm_by_polarisation": {"at 56° from c": 2.7, "at 25° from a": 2.96, "along b": 3.18}, "birefringence_at_long_wavelengths": 0.142, "birefringence_at_589_nm": 0.478, "abbe_number": null, "onset_of_direct_absorption_at_1_per_μm_eV": 2.08, "onset_above_band_gap_eV": 0.13, "onset_of_direct_absorption_at_10_per_μm_eV": 2.25, "direct_absorption_at_589_nm_per_μm": 1.7, "efficiency_of_an_ideal_solar_cell_0.5_μm_thick_by_direct_absorption_percent": 20.2}, "ground_state": {"method": "r²SCAN", "program": "dft", "energy_above_hull_meV_per_atom": 182, "magnetic_order": "ferromagnetic"}, "notes_on_the_results": {"notes": ["Every transition is moved up by 1.31 eV, which makes the least direct gap 1.95 eV, as in HSE06. That is also its band gap.", "The transition across r²SCAN's least direct gap, at Γ, is forbidden or nearly so: its Kane energy 2|p|²/m is under 0.01 eV. The first transition at that point whose mean Kane energy is 1 eV or more lies 2.59 eV higher.", "Some polarisation reaches 1 per μm at 2.07 eV, and at 2.17 eV all of them do, a spread of 0.10 eV. The first polarisation lies along c and the last at 60° from a, 62° apart.", "Up to 9 eV, the mean ε₂, smoothed by 0.1 eV, has peaks of 5.3 at 2.6 eV, 4.3 at 4.0 eV and 4.6 at 6.9 eV.", "Light of 589 nm lies above the direct gap, so the index there is the real part of a complex one, which we haven't tested and which can change fast with the wavelength. The mean index rises by 0.1127 from 656 to 486 nm, for an Abbe number of 17.4, which doesn't count, since the crystal absorbs at or near those wavelengths.", "Sunlight (AM1.5G) offers 15.8 mA/cm² above the band gap of 1.95 eV, of which a film 500 nm thick on a mirror, with no reflection at its front, absorbs 13.3. With only the radiative loss of a perfect absorber with that gap, a film's efficiency would be 20.2%. That is as uncertain as the absorption near the edge.", "The shift exceeds the gap that it corrects, so the strength of the absorption near the edge is uncertain. Where that absorption is strong, the index is uncertain too, even at long wavelengths. In a magnet one shift for all transitions is crude, and those within an ion's own shell, which colour many such crystals, are missing. With Pu, spin–orbit coupling could lower the edge by anything from almost nothing to about 1.2 eV, and no value from this spectrum is corrected for that. If p, d or f levels of Pu form a band edge, spin–orbit coupling mixes them, which can brighten a weak or forbidden transition, though not one that parity forbids, and can shrink the spread between polarisations. r²SCAN misplaces the f levels of Pu, so the transitions from or to them are unreliable.", "The remaining notes are on the crystal's structure and ground state.", "The crystal's relaxation began in space group R-3m with 18 atoms in the primitive cell, and didn't keep that symmetry.", "The ground state's moments on plutonium are the spins alone, without the orbital moments that spin–orbit coupling brings. The real moments on plutonium, and their order, may be quite different, or they may vanish."]}, "run_times": {"this_property": ["HSE06 single point with band energies, 2 runs (18 atoms, 3×3×3 k-mesh, bands at 5 k-points, spin-polarised): 4.1 to 11 min each on 16 vCPUs.", "PBEsol+U single point, 2 runs (18 atoms, 2×2×2 k-mesh, spin-polarised): 23 to 28 s each on 4 vCPUs (Intel Xeon).", "PBEsol+U search for the lowest filling of the orbitals (18 atoms, 2×2×2 k-mesh, spin-polarised, light settings): 2.2 min on 4 vCPUs (Intel Xeon).", "r²SCAN single point with independent-particle optics, 2 runs (18 atoms, 5×5×5 k-mesh, spin-polarised): 71 s (1 k-point for the optics, 66 empty bands) and 8.9 min (103 empty bands, k·p interpolation between the k-points) on 16 vCPUs (AMD EPYC).", "Together these used 6.8 vCPU-hours."]}}